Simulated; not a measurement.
{"formula": "Mg2TiSnO6", "space_group": "R3", "property": "band gap", "method": {"name": "HSE06, without phonons or spin–orbit coupling, but for the values that name the coupling", "program": "dft"}, "notes": ["HSE06's band edges were sought on its k-mesh, at points where the ground state's bands lie at or near their edges, and where its own levels pointed to a narrower gap. So a place that symmetry doesn't fix is usually taken from those bands, and is only rough.", "The change that spin–orbit coupling makes to the gap is from HSE06 made self-consistent with it.", "Coordinates of k are in the reciprocal axes of the conventional cell."], "structure": {"cell": {"a": 5.155, "c": 13.848}, "sites": [["Mg", "3a", 0, 0, 0], ["Mg", "3a", 0, 0, 0.4967], ["Ti", "3a", 0, 0, 0.209], ["Sn", "3a", 0, 0, 0.7086], ["O", "9b", 0.0378, 0.3447, 0.2716], ["O", "9b", 0.042, 0.6754, 0.7741]], "relaxed_in": "r²SCAN", "starting_structure": "a calculated one from the Alexandria database"}, "values": {"band_gap_eV": 4.9, "gap_type": "indirect", "valence_top_at": "near k = (0, 0, 1.14)", "conduction_bottom_at": "zone-boundary point k = (0, 0.5, 1)", "least_direct_gap_eV": 5.03, "least_direct_gap_at": "zone-boundary point k = (0, 0.5, 1)", "band_gap_with_spin_orbit_eV": 4.88, "least_direct_gap_with_spin_orbit_eV": 5.03}, "ground_state": {"method": "r²SCAN", "program": "dft", "energy_above_hull_meV_per_atom": 30, "band_gap_eV": 3.7, "band_gap_with_spin_orbit_eV": 3.69, "magnetic_order": "none"}, "notes_on_the_results": {"on_the_method": {"known_error": "In our tests on 35 oxides of early transition metals to which it gave over 4 eV, HSE06's gap was always wider than the measured one, mostly an edge of absorption, by 1.0 eV on average."}}, "run_times": {"this_property": ["HSE06 single point with band energies, 2 runs (10 atoms): 14 s (50 k-points, bands at 2 k-points) and 18 s (4×4×4 k-mesh, bands at 3 k-points) on 16 vCPUs (AMD EPYC).", "HSE06+SOC single point with band energies (10 atoms, 50 k-points, bands at 2 k-points): 83 s on 16 vCPUs (AMD EPYC).", "Together these used 31 vCPU-minutes."]}}